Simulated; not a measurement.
{"formula": "C10H12MoO2S4", "space_group": "P-1", "property": "Bader charges", "method": {"name": "r²SCAN+rVV10, with Bader's analysis of the density", "program": "our DFT code", "known_error": "In our tests on over 100 crystals, our DFT code's and VASP's mean charges of an element differed by 0.01 e in the median, and by about 0.3 e at most, in perchlorates, where our DFT code's match a calculation with all the electrons."}, "notes": ["Sites are numbered by element in the order of the structure's list, and are given only where an element's atoms differ by 0.05 e or more.", "A Bader charge is not an oxidation state: in a salt it's usually smaller, and in an alloy it also counts how the atoms share the space.", "Our own script averages the atoms' charges, and gives any maximum of the density on a bond between two like atoms of a non-metal or metalloid to those atoms."], "caution": "The crystal's structure or ground state is in some doubt; see the notes after the results.", "structure": {"cell": {"a": 7.011, "b": 7.337, "c": 13.635, "alpha": 93.23, "beta": 92.26, "gamma": 95.06}, "sites": [["Mo", "2i", 0.226, 0.2789, 0.2365], ["H", "2i", 0.0724, 0.7804, 0.4841], ["H", "2i", 0.146, 0.6344, 0.1104], ["H", "2i", 0.2225, 0.1246, 0.8505], ["H", "2i", 0.1462, 0.8751, 0.1146], ["H", "2i", 0.1718, 0.3547, 0.8418], ["H", "2i", 0.2349, 0.3197, 0.583], ["H", "2i", 0.2829, 0.914, 0.4546], ["H", "2i", 0.2968, 0.7643, 0.0333], ["H", "2i", 0.2906, 0.7648, 0.5514], ["H", "2i", 0.3801, 0.2726, 0.4826], ["H", "2i", 0.3751, 0.1316, 0.5836], ["H", "2i", 0.4036, 0.3039, 0.8808], ["C", "2i", -0.0015, 0.7396, 0.9877], ["C", "2i", 0.0433, 0.1032, 0.2995], ["C", "2i", 0.1567, 0.7536, 0.0654], ["C", "2i", 0.191, 0.2663, 0.9891], ["C", "2i", 0.2512, 0.2631, 0.885], ["C", "2i", 0.2267, 0.7803, 0.4781], ["C", "2i", 0.2774, 0.6305, 0.4074], ["C", "2i", 0.3717, 0.2726, 0.5626], ["C", "2i", 0.3979, 0.0801, 0.2514], ["C", "2i", 0.4648, 0.6081, 0.3876], ["O", "2i", 0.0585, 1.0028, 0.665], ["O", "2i", 0.4933, 0.9621, 0.2605], ["S", "2i", 0.0586, 0.7343, 0.8672], ["S", "2i", 0.0953, 0.4851, 0.3519], ["S", "2i", 0.3663, 0.2685, 0.0801], ["S", "2i", 0.4832, 0.5587, 0.6973]], "relaxed_in": "r²SCAN+rVV10", "starting_structure": "a measured one from the Crystallography Open Database"}, "values": {"mean_charges_e": {"Mo": 1.46, "H": 0.05, "C": 0.1, "O": -1.19, "S": -0.15}, "charges_of_unlike_sites_e": {"C1": -0.2, "C2": 0.91, "C3": -0.02, "C4": -0.2, "C5": -0.01, "C6": -0.01, "C7": -0.2, "C8": -0.01, "C9": 0.91, "C10": -0.19}, "mean_basin_volumes_Å3": {"Mo": 13.7, "H": 6.6, "C": 10.1, "O": 20.0, "S": 27.5}}, "ground_state": {"method": "r²SCAN+rVV10", "program": "our DFT code", "energy_above_hull_meV_per_atom": 196, "magnetic_order": "none"}, "notes_on_the_results": {"notes": ["The remaining notes are on the crystal's structure and ground state.", "Its volume ends 6% smaller than in the measured structure from which it began. The calculation leaves out thermal and zero-point expansion.", "In our tests on crystals of molecules, so narrow a gap in r²SCAN+rVV10 was typically 25 to 40% narrower than HSE06's."]}, "run_times": {"this_property": ["Our DFT code, r²SCAN+rVV10 single point with Bader charges (58 atoms, 60 k-points): 35 s on 16 vCPUs (AMD EPYC)."]}}